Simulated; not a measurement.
{"formula": "TlSO3Cl", "space_group": "R-3m", "property": "Bader charges", "method": {"name": "r²SCAN, with Bader's analysis of the density", "program": "our DFT code", "known_error": "In our tests on over 100 crystals, our DFT code's and VASP's mean charges of an element differed by 0.01 e in the median, and by about 0.3 e at most, in perchlorates, where our DFT code's match a calculation with all the electrons."}, "notes": ["A Bader charge is not an oxidation state: in a salt it's usually smaller, and in an alloy it also counts how the atoms share the space.", "Our own script averages the atoms' charges, and gives any maximum of the density on a bond between two like atoms of a non-metal or metalloid to those atoms.", "The values leave out spin–orbit coupling.", "The remaining notes are on the crystal's structure and ground state.", "The gap in r²SCAN is typically 20 to 30% too narrow, by our tests.", "With spin–orbit coupling a gap in r²SCAN is usually too narrow, so it needn't be nearer the real one than the gap without."], "values": {"mean_charges_e": {"Tl": 0.89, "S": 3.59, "Cl": -0.4, "O": -1.36}, "mean_basin_volumes_Å3": {"Tl": 29.6, "S": 5.0, "Cl": 25.4, "O": 17.4}}, "structure": {"cell": {"a": 5.913, "c": 22.329}, "sites": [["Tl", "3a", 0, 0, 0], ["Tl", "3b", 0, 0, 0.5], ["S", "6c", 0, 0, 0.2471], ["Cl", "6c", 0, 0, 0.3446], ["O", "18h", 0.138, 0.862, 0.7665]], "relaxed_in": "r²SCAN", "starting_structure": "a calculated one, made by putting other elements into a structure from the Materials Project or the Crystallography Open Database and relaxing it with the learned potential PET-OMat"}, "ground_state": {"method": "r²SCAN", "program": "our DFT code", "energy_above_hull_meV_per_atom": 0, "magnetic_order": "none"}, "notes_on_the_results": {"notes": ["The remaining notes are on the crystal's structure and ground state.", "The crystal's relaxation began in space group R32 with 12 atoms in the primitive cell, and ended within 0.03 Å of the higher symmetry of space group R-3m."]}, "run_times": {"this_property": ["Our DFT code, r²SCAN single point with Bader charges (12 atoms, 196 k-points): 26 s on 4 vCPUs (Intel Xeon)."]}}